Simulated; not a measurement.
{"formula": "Pd2PtSn8", "space_group": "P-1", "property": "plasma frequency and Fermi velocity", "method": {"name": "r²SCAN", "program": "The DFT code and BoltzTraP2 26.3.1", "known_error": "In our tests on 28 metals, its plasma frequencies missed the measured ones by 13% in the median and were mostly too high, most of all in the magnets Fe and FeSn, at 1.7 and 2.6 times the measured."}, "notes": ["BoltzTraP2 interpolated the bands from 9388 irreducible k-points. The sums over the Fermi surface are at 300 K, without spin–orbit coupling. The plasma frequency is Drude's, unscreened. All electrons are taken to have one mean free path λ, which isn't calculated. Correlations that make electrons heavier are left out.", "The remaining notes are on the crystal's structure and ground state.", "r²SCAN puts grey tin, the reference for Sn, about 0.1 eV per atom too far below white tin, the metal (against the real difference in Mehl et al., arXiv:2010.07168). So a metal's formation energy can be about 0.1 eV too high for each Sn atom, as our fit to measured intermetallics also finds, with a wide scatter. That changes its energy above the hull only where elemental Sn is a competing phase."], "values": {"plasma_frequency_eV": 3.79, "rms_fermi_velocity_1e5_m_per_s": 5.42, "resistivity_times_mean_free_path_1e-16_ohm_m2": 20.2, "lowest_plasma_frequency_eV": 3.37, "highest_plasma_frequency_eV": 4.1, "resistivity_times_mean_free_path_along_best_axis_1e-16_ohm_m2": 17.6, "resistivity_times_mean_free_path_along_worst_axis_1e-16_ohm_m2": 24.9}, "structure": {"cell": {"a": 5.273, "b": 6.796, "c": 8.319, "alpha": 73.66, "beta": 89.14, "gamma": 73.04}, "sites": [["Pd", "2i", 0.1868, 0.4148, 0.393], ["Pt", "1a", 0, 0, 0], ["Sn", "2i", 0.1983, 0.1127, 0.2408], ["Sn", "2i", 0.2393, 0.2105, 0.7522], ["Sn", "2i", 0.2723, 0.716, 0.5416], ["Sn", "2i", 0.3754, 0.6187, 0.1127]], "relaxed_in": "r²SCAN", "starting_structure": "a calculated one from the Alexandria database"}, "ground_state": {"method": "r²SCAN", "program": "dft", "energy_above_hull_meV_per_atom": 114, "magnetic_order": "none"}, "notes_on_the_results": {"notes": ["The plasma frequency is 4.10 eV at 19° from the normal to the bc plane, 3.87 at 18° from [110] and 3.37 at 6° from c, with a root mean square of 3.79. On their own k-mesh, these sums have 0.46 states per eV and atom at the Fermi level.", "The resistivity times λ is 17.6 × 10⁻¹⁶ Ω m² at 15° from [1−10], 19.3 at 9° from [110] and 24.9 at 7° from c, with a harmonic mean of 20.2."]}, "run_times": {"this_property": ["r²SCAN single point with band energies, 17 runs (11 atoms, 192 k-points): from 21 s (bands at 320 k-points) to 77 s (bands at 1,341 k-points) on 16 vCPUs (Intel Xeon), summing to 13 min.", "BoltzTraP2, band interpolation and Boltzmann transport, 3 runs (11 atoms, 6 bands): from 2 s (158 irreducible k-points) to 6 s (1,141 irreducible k-points) on 4 vCPUs (AMD EPYC), summing to 11 s.", "BoltzTraP2, band interpolation and Boltzmann transport, 2 runs (11 atoms, 6 bands): 27 s (3,278 irreducible k-points) and 3.5 min (9,388 irreducible k-points) on 32 vCPUs (Intel Xeon).", "Together these used 5.6 vCPU-hours."]}}